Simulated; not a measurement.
{"title": "On Co(0001) with an adatom, one Co atom takes 3 PF₃", "sort": "ligands on a metal's adatom", "process": "A model of a step in thermal atomic layer etching. Materials and reagents are varied systematically, so this pair needn't be a known or workable etch.", "surface": "Co(0001) with an adatom. The reacting atom is the added Co. It starts with 3 Co as neighbours.", "notation": "Each energy is that of its equation's right side less the left, so it's negative where energy is released. What isn't in square brackets is a gas.", "series": [{"series": "On metals with an adatom, a metal atom takes 3 PF₃", "what_changes": "the surface", "here": "Co(0001) with an adatom"}, {"series": "On Co(0001) with an adatom, one Co atom takes one PF₃ after another", "what_changes": "their number", "here": 3}], "method": {"slab": "The slab was cut from the crystal at r²SCAN+rVV10's lattice, with 3 atomic layers, of which the lowest is held at the bulk's places. One further atom sits where the crystal would go on. For this record DFT relaxed all but the 25 held atoms of the slab's 76 (Co₇₆), in a periodic cell of 12.32 by 12.32 Å at 60° (1.31 nm²) that is 25 Å high.", "dft": "Plane-wave PAW DFT in our DFT code, with a cutoff of 570 eV (around which the plane waves fade out), a 3×3 mesh of k-points centred on Γ, Gaussian smearing of 0.1 eV and a dipole correction. Each gas is one molecule in a box, at the same cutoff. Structures were converged on r²SCAN+rVV10's own forces, to 0.03 eV/Å unless a doubt says otherwise, by our optimiser, in which a learned potential only chooses the next point. Each energy is then a single point with a search for lower electronic states, magnetic ones included. That search keeps the metal's magnetic order.", "search": "Each changed surface was searched with the potential PET-MAD-S 1.6, learned from r²SCAN without spin, with D3(BJ) added, in 144 relaxations from random starts, short hot dynamics and ligands placed anew. The lowest forms were then annealed and ranked again by a second learned potential, for further starts. Only forms in which every ligand is whole and bonded to the reacting atom, and no other metal atom has moved by over 1.6 Å, were counted. Each ligand also had to be no more than 0.3 Å further from the adatom than from the terrace. Molecules' shapes and spins were searched with the learned potential OrbMol-v2. DFT relaxed the lowest one or few of each, and its own lowest is given. A lower form may exist.", "crystal": "The bulk crystal is Co in the space group P6_3/mmc, relaxed in r²SCAN+rVV10, with a 22×22×12 mesh of k-points."}, "known_errors": ["This sort of step hasn't been checked against measurements on surfaces.", "A search with twice the effort and another seed led DFT to a form of one of the changed surfaces over 0.1 eV lower in 11 of 46 repeated cases (by up to 1.33 eV). Those repeats were made without any deeper search. On halides, slabs with 1.5 to 2.1 times the atoms changed 12 cases' energies by 0.076 eV on average (2.1% of their mean size), and by at most 0.22. VASP, on the same structures and where it found the same total moments, changed 26 cases' energies by 0.035 eV on average (1.3% of their mean size), and by at most 0.18. A finer k-mesh changed 24 cases' energies by 0.007 eV on average (0.2% of their mean size), and by at most 0.08.", "Molecules and crystals passed our check of the changes between like cases, against measured or tabulated enthalpies, which include the vibrations that these energies lack. r²SCAN+rVV10's mean errors, with their shares of the enthalpies' mean size, were 0.17 eV (5%) for 19 sublimations of halides, 0.10 eV (9%) for 13 gaseous dimers and adducts, 0.31 eV (33%) for 9 gas reactions that each exchange two to four F for Cl (half of it from InF₃ alone) and 0.33 eV (35%) for 4 reactions that form gaseous acetylacetonates. In the first two groups its values mostly lie above the enthalpies. On r²SCAN+rVV10's structures the four shares were 4, 8, 50 and 52% in HSE06-D3(BJ); 11, 10, 39 and 46% in rev-vdW-DF2; 43, 42, 41 and 53% in RPBE; 4, 5, 35 and 24% in ωB97M-V.", "Energies are electronic ones, extrapolated to no smearing, with no zero-point, thermal or entropy terms and no spin–orbit coupling. They hold for this slab and coverage, and the slab's size wasn't varied for this case.", "These are differences between minima. No barrier was calculated, nor any decomposition of the ligands, and each gas is the one written molecule, though some would condense or form larger ones."], "values": [{"quantity": "energy to take up the last ligand", "definition": "[the surface with 2 PF₃ on its Co atom] + PF₃ → [the surface with 3 PF₃ on its Co atom]", "eV": {"r²SCAN+rVV10": -1.95, "rev-vdW-DF2": -1.63, "RPBE": -0.76}}, {"quantity": "energy for the atom to leave with its ligands", "definition": "[the surface with 3 PF₃ on its Co atom] → [the surface without its Co atom] + Co(PF₃)₃", "eV": {"r²SCAN+rVV10": 4.18, "rev-vdW-DF2": 3.52, "RPBE": 1.78}, "agreement": "The 2 methods with dispersion agree on the sign, and span 0.66 eV, or 16% of r²SCAN+rVV10's value. RPBE, without dispersion, has the same sign as r²SCAN+rVV10."}, {"quantity": "energy of the whole removal from this site", "definition": "[the starting surface] + 3 PF₃ → [the surface without its Co atom] + Co(PF₃)₃", "eV": {"r²SCAN+rVV10": -0.66, "rev-vdW-DF2": -0.47, "RPBE": -0.19}, "agreement": "The 2 methods with dispersion agree on the sign, and span 0.19 eV, or 29% of r²SCAN+rVV10's value. RPBE, without dispersion, has the same sign as r²SCAN+rVV10."}, {"quantity": "energy of the whole removal from the bulk crystal", "definition": "[one Co atom's share of the bulk crystal] + 3 PF₃ → Co(PF₃)₃", "eV": {"r²SCAN+rVV10": 0.2, "rev-vdW-DF2": 0.6, "RPBE": 0.65}, "agreement": "The 2 methods with dispersion agree on the sign, and span 0.40 eV, at least twice the size of r²SCAN+rVV10's value. RPBE, without dispersion, has the same sign as r²SCAN+rVV10."}], "notes": ["In the search for the surface with 2 PF₃ on its Co atom, the learned potential met a form 1.27 eV below its own lowest, in which a ligand broke up or bonded to another atom than a metal's, and which DFT didn't calculate (DFT met a form 0.17 eV lower in which a ligand was no longer bonded to the reacting atom). That form was passed over, so the state may be metastable.", "In the search for the surface with 3 PF₃ on its Co atom, the learned potential met a form 1.44 eV below its own lowest, in which a ligand broke up or bonded to another atom than a metal's, and which DFT didn't calculate. That form was passed over, so the state may be metastable."], "states": {"about": "All of these are r²SCAN+rVV10's, unless a key names another method. An atom's number is its place in the cell, and a bonded neighbour is any atom within about 1.3 times the sum of the covalent radii. Atoms' moments are Hirshfeld's. Where a molecule has no bound empty level, its LUMO is a state of its box. A d band's centre is taken from 10 eV below the Fermi level to 5 eV above. The dipole is the whole cell's, and is positive where its positive end is on top. Numbers differ from state to state. Positions are those of the reacting atom, its ligands and their bonded neighbours, or of the atoms around a vacancy, with the vacuum along +z.", "each": [{"state": "the starting surface", "formula": "Co₇₆", "bonded_neighbours_Å": {"Co76": "Co69 2.24, Co68 2.25, Co64 2.25"}, "bonds_that_tie_it_to_the_surface_Å": {"Co76": [2.24, 2.25, 2.25]}, "bader_charges_e": {"Co76": 0.11}, "moments_muB": {"cell": 134.24, "Co76": 2.3}, "work_function_eV": 4.73, "d_band_centres_from_the_fermi_level_eV": {"Co76": -2.08}, "cell's_moment_by_method_muB": {"r²SCAN+rVV10": 134.2, "rev-vdW-DF2": 128.9, "RPBE": 128.9}, "dipole_e_Å": 0.25, "positions_Å": "Co64 9.86 4.18 9.93; Co68 8.59 6.41 9.95; Co69 11.16 6.42 9.93; Co76 9.89 5.67 11.62"}, {"state": "the surface with 2 PF₃ on its Co atom", "formula": "Co₇₆P₂F₆", "other_starts_relaxed_by_dft_lie_higher_by_eV": [0.0], "bonded_neighbours_Å": {"Co76": "P81 2.07, P77 2.09, Co69 2.26, Co68 2.32, Co64 2.42"}, "bonds_that_tie_it_to_the_surface_Å": {"Co76": [2.26, 2.32, 2.42]}, "ligands'_bonds_to_metal_atoms_Å": ["PF₃: P77–Co76 2.09", "PF₃: P81–Co76 2.07"], "rise_from_its_starting_place_Å": 0.11, "bader_charges_e": {"Co76": 0.01, "P77": 2.4, "P81": 2.41, "sum over the ligands": -0.18}, "moments_muB": {"cell": 132.28, "Co76": 1.1, "P77": -0.04, "P81": -0.05}, "work_function_eV": 5.21, "d_band_centres_from_the_fermi_level_eV": {"Co76": -1.67}, "dipole_e_Å": -0.11}, {"state": "the surface with 3 PF₃ on its Co atom", "formula": "Co₇₆P₃F₉", "other_starts_relaxed_by_dft_lie_higher_by_eV": [0.05, 0.4, 0.4], "bonded_neighbours_Å": {"Co76": "P81 2.05, P85 2.05, P77 2.06, Co69 2.40, Co64 2.42, Co65 2.48"}, "bonds_that_tie_it_to_the_surface_Å": {"Co76": [2.4, 2.42, 2.48]}, "ligands'_bonds_to_metal_atoms_Å": ["PF₃: P77–Co76 2.06", "PF₃: P81–Co76 2.05", "PF₃: P85–Co76 2.05"], "rise_from_its_starting_place_Å": 0.34, "bader_charges_e": {"Co76": -0.1, "P77": 2.39, "P81": 2.39, "P85": 2.4, "sum over the ligands": -0.33}, "moments_muB": {"cell": 131.11, "Co76": 0.5, "P77": -0.01, "P81": -0.01, "P85": -0.01}, "work_function_eV": 5.31, "d_band_centres_from_the_fermi_level_eV": {"Co76": -1.92}, "cell's_moment_by_method_muB": {"r²SCAN+rVV10": 131.1, "rev-vdW-DF2": 126.9, "RPBE": 127.3}, "dipole_e_Å": -0.19, "positions_Å": "Co64 9.83 4.24 10.00; Co65 12.30 4.27 10.03; Co69 11.09 6.43 9.98; Co76 10.97 5.07 11.96; P77 12.54 4.15 12.92; F78 12.50 4.24 14.49; F79 14.04 4.63 12.79; F80 12.80 2.61 12.86; P81 11.02 6.89 12.92; F82 10.99 6.82 14.48; F83 9.89 7.97 12.78; F84 12.26 7.86 12.82; P85 9.42 4.16 12.95; F86 7.93 4.63 12.82; F87 9.48 4.23 14.52; F88 9.16 2.61 12.87"}, {"state": "PF₃", "formula": "PF₃", "bader_charges_e": {"P1": 2.46}}, {"state": "the surface without its Co atom", "formula": "Co₇₅", "moments_muB": {"cell": 129.37}, "work_function_eV": 5.03, "dipole_e_Å": -0.01}, {"state": "Co(PF₃)₃", "formula": "CoP₃F₉", "bonded_neighbours_Å": {"Co1": "P10 2.06, P6 2.06, P2 2.08"}, "bader_charges_e": {"Co1": 0.19, "P2": 2.42, "P6": 2.39, "P10": 2.39}, "moments_muB": {"molecule": 1.0, "Co1": 0.96}, "homo_lumo_gap_eV": {"r²SCAN+rVV10": 1.5}, "positions_Å": "Co1 10.02 8.72 9.40; P2 10.78 10.66 9.30; F3 9.83 11.89 9.29; F4 11.67 11.10 8.09; F5 11.73 11.11 10.46; P6 8.00 9.09 9.56; F7 6.94 7.94 9.46; F8 7.44 10.01 8.42; F9 7.34 9.86 10.76; P10 10.85 7.87 7.71; F11 12.39 7.69 7.49; F12 10.56 8.67 6.40; F13 10.42 6.45 7.22"}]}, "run_times": ["r²SCAN+rVV10 relaxation in our DFT code, with the learned potential PET-OMat choosing the steps, 2 runs (75 to 76 atoms): 1,879 to 3,106 s each on 32 vCPUs (AMD EPYC, Intel Xeon).", "r²SCAN+rVV10 single point in our DFT code, with a search for lower electronic states, 10 runs (75 to 88 atoms): 497 to 1,497 s each on 32 vCPUs (AMD EPYC, Intel Xeon).", "rev-vdW-DF2 single point in our DFT code, with a search for lower electronic states, 4 runs (75 to 88 atoms): 205 to 352 s each on 32 vCPUs (AMD EPYC, Intel Xeon).", "RPBE single point in our DFT code, with a search for lower electronic states, 4 runs (75 to 88 atoms): 180 to 315 s each on 32 vCPUs (AMD EPYC, Intel Xeon).", "search for low forms with the learned potential PET-MAD and D3(BJ), 4 runs (75 to 88 atoms): 1,083 to 1,932 s each on 16 vCPUs (AMD EPYC).", "r²SCAN+rVV10 relaxation in our DFT code, with the learned potential PET-MAD choosing the steps, 8 runs (84 to 88 atoms): 1,285 to 7,111 s each on 32 vCPUs (AMD EPYC, Intel Xeon).", "anneals by molecular dynamics, and relaxations with a learned potential, and not DFT, 3 runs (75 to 88 atoms): 66 to 137 s each on one shared H100.", "search for a molecule's low forms with the learned potential OrbMol-v2, 2 runs (5 to 13 atoms): 12 to 48 s each on 8 vCPUs (AMD EPYC).", "r²SCAN+rVV10 relaxation of a molecule in our DFT code, with the learned potential OrbMol-v2 choosing the steps, 2 runs (4 to 13 atoms): 17 to 469 s each on 16 vCPUs (AMD EPYC).", "r²SCAN+rVV10 single point of a molecule in our DFT code, with a search for lower electronic states (4 atoms): 38 s on 8 vCPUs (AMD EPYC).", "rev-vdW-DF2 single point of a molecule in our DFT code, with a search for lower electronic states (4 atoms): 18 s on 8 vCPUs (AMD EPYC).", "RPBE single point of a molecule in our DFT code, with a search for lower electronic states (4 atoms): 12 s on 8 vCPUs (AMD EPYC).", "r²SCAN+rVV10 single point of a molecule in our DFT code, with a search for lower electronic states (13 atoms): 114 s on 16 vCPUs (AMD EPYC).", "rev-vdW-DF2 single point of a molecule in our DFT code, with a search for lower electronic states (13 atoms): 99 s on 16 vCPUs (Intel Xeon).", "RPBE single point of a molecule in our DFT code, with a search for lower electronic states (13 atoms): 40 s on 16 vCPUs (AMD EPYC).", "r²SCAN+rVV10 single point of the bulk crystal in our DFT code, with a search for lower electronic states (2 atoms): 6 s on 16 vCPUs (AMD EPYC).", "rev-vdW-DF2 single point of the bulk crystal in our DFT code, with a search for lower electronic states (2 atoms): 6 s on 16 vCPUs (AMD EPYC).", "RPBE single point of the bulk crystal in our DFT code, with a search for lower electronic states (2 atoms): 4 s on 16 vCPUs (AMD EPYC)."]}